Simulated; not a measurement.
{"material": "ScPt on GaN(000-1)", "family": "contacts to nitride semiconductors", "design": {"semiconductor": "GaN", "face": "(000-1)", "contact": "ScPt"}, "name": "ScPt on GaN(000-1)", "semiconductor": "GaN", "semiconductor_face": "(000-1)", "contact": "ScPt", "contact_structure": "relaxed from COD 1523662", "contact_space_group": "Pm-3m", "spin": "none, so any magnetic order is left out", "terminating_element": null, "segregated_element": null, "method": "Periodic cells of alternating semiconductor and contact, each with two interfaces and its own orientation of the contact, which takes the strain. The learned potential PET-MAD chose each cell's endings and arrangement. Our DFT code then relaxed all but the semiconductor's middle in r²SCAN (PAW, 480 eV). A barrier joins r²SCAN's Fermi level to the bulk's HSE06 band edges through the electrostatic potential in that middle, with spin–orbit coupling in the valence edge. It is the named face's, and the interface energy is the mean of that face's and the opposite one's. The interface energy is against the bulk semiconductor and the strained contact, whose strain energy is the learned potential's, at the chemical potentials given, which are in the middle of any range that is left free, and against the pure element for any added atoms. That with no reservoir has each cell at the potentials that favour it least, of those that the two crystals allow. A relaxation has settled once its forces are under 0.12 eV/Å and the next step promises under 0.03 eV, or once they are under 0.35 eV/Å and two steps have gained under 0.03 eV.", "check_against_measurements": {"summary": "This method failed its comparison with measurements on such contacts. Against published electron barriers of 13 contacts on GaN and AlN, it was 1.16 eV off (root mean square), though studies of n-type and p-type layers differ by more than that among themselves. Within one study, the difference between two contacts was 1.00 eV off, which is worse than the 0.42 eV of predicting none. AlGaN₂, BN, most compounds and interface energies are unchecked. That comparison came before the search was made to favour stoichiometric faces, and a rerun of most of its cases was still worse than predicting none. The calculated gaps of GaN and AlN are 3.15 and 5.61 eV, against a measured 3.43 (Liu et al., MRS Proceedings) and 6.02 (Physical Review B 82, 075208, 2010). So these values are this method's, and aren't known to be a real contact's.", "properties": {}}, "notes": ["on this polar face the barrier is rough, as the potential's slope in the semiconductor's middle is followed in a straight line to the face", "every interface is clean and at 0 K; the search lets the outer 3 to 4 Å of each crystal mix, which for a reactive metal can take up most or all of the contact, as that may be only 11 Å thick", "the search is short and can miss the lowest arrangement, and the barriers have no image lowering or band bending", "the k-mesh is shifted to leave out the zone's centre, so states at a band's very edge aren't sampled; a negative barrier means that the Fermi level lies in the band, and its size is rough", "VASP supplied the band edges' small steps from the k-mesh to the true extrema, and the spin–orbit shift", "in choosing the cells, any more or less N than a stoichiometric face has was priced at whichever end of the semiconductor's range of chemical potentials favours it least", "the search could add or remove outer atoms, so the element that meets the contact needn't be the one that usually ends this face"], "caution": "Some of these results are doubtful; see the notes after them.", "electron_barrier_eV": 0.74, "hole_barrier_eV": 2.41, "hse06_band_gap_eV": 3.15, "interface_energy_J_per_m2": 0.68, "interface_energy_with_no_reservoir_J_per_m2": 0.86, "values_are": "means over the cells", "cells_without_a_result": 0, "barrier_standard_error_eV": 0.27, "barrier_standard_error_is": "from the 0.27 eV by which such a contact's cells usually scatter", "chemical_potentials_against_the_elements_eV": {"Ga": -0.65, "N": -0.65, "Sc": -1.32, "Pt": -1.32}, "cells": [{"contact_face": "(110)", "contact_strains_percent": [6.2, -4.9], "area_angstrom2": 61.6, "formula": "Ga63N63Pt23Sc24", "electron_barrier_eV": 0.74, "hole_barrier_eV": 2.41, "interface_energy_J_per_m2": 0.68, "rough_electron_barrier_at_the_opposite_face_eV": 1.21, "k_mesh": [6, 2, 1], "largest_force_eV_per_angstrom": 0.062, "relaxation_settled": true, "thickest_mixed_layer_angstrom": 2.7, "contact_atoms": 47, "contact_atoms_over_3.6_angstrom_from_the_semiconductors": 24, "structure_from_the_learned_potential": {"lattice_angstrom": [[4.783, 2.761, 0.0], [-7.971, 8.284, 0.0], [-0.699, -2.014, 37.366]], "species": ["Pt", "Pt", "Pt", "Sc", "Pt", "Sc", "Sc", "Sc", "Ga", "Ga", "Pt", "Pt", "Pt", "Pt", "Sc", "Sc", "N", "Ga", "N", "Ga", "Ga", "Ga", "Sc", "Sc", "N", "N", "N", "N", "N", "Ga", "Ga", "Ga", "N", "Ga", "Ga", "Ga", "N", "N", "N", "Ga", "N", "N", "N", "Ga", "Ga", "Ga", "Ga", "Ga", "Ga", "Ga", "Ga", "N", "N", "N", "N", "N", "N", "N", "Ga", "Ga", "Ga", "Ga", "Ga", "Ga", "Ga", "N", "N", "N", "N", "N", "N", "N", "Ga", "Ga", "Ga", "Ga", "Ga", "Ga", "Ga", "N", "N", "N", "N", "N", "N", "N", "Ga", "Ga", "Ga", "Ga", "Ga", "Ga", "Ga", "N", "N", "N", "N", "N", "N", "N", "Ga", "Ga", "Ga", "Ga", "Ga", "Ga", "Ga", "N", "N", "N", "N", "N", "N", "N", "Ga", "Ga", "Ga", "Ga", "Ga", "Ga", "Ga", "N", "N", "N", "N", "N", "N", "N", "Ga", "Ga", "Ga", "Ga", "Ga", "Ga", "Ga", "N", "N", "N", "N", "N", "N", "N", "Sc", "Sc", "Sc", "Sc", "Pt", "Pt", "Pt", "Pt", "Pt", "Pt", "Sc", "Sc", "Pt", "Sc", "Sc", "Sc", "Pt", "Sc", "Pt", "Sc", "Pt", "Sc", "Pt", "Sc", "Pt", "Sc", "Pt", "Sc", "Pt", "Sc", "Pt"], "cartesian_positions_angstrom": [[1.068, 5.694, -15.522], [-0.23, 1.455, -15.714], [-1.778, 7.129, -15.541], [1.999, 3.051, -15.506], [-5.285, 8.664, -15.482], [-2.664, 9.841, -15.511], [-1.17, 4.202, -15.36], [-4.151, 5.685, -15.131], [-1.596, 2.058, -13.6], [-3.603, 8.042, -13.573], [-4.23, 10.544, -13.387], [-5.911, 6.568, -13.282], [0.754, 4.146, -13.024], [-3.032, 4.174, -13.085], [1.202, 1.13, -13.098], [-1.222, 6.333, -13.028], [1.412, 0.995, -10.977], [-3.2, 5.403, -10.853], [-1.553, 6.442, -10.317], [4.561, 2.679, -10.923], [-1.554, 8.371, -10.839], [1.487, 2.941, -10.85], [-1.594, 2.821, -10.862], [-4.748, 8.234, -10.988], [-4.722, 6.379, -10.093], [-3.138, 9.232, -10.095], [3.12, 3.623, -10.064], [-0.009, 3.699, -9.906], [-3.188, 3.683, -9.924], [0.14, 5.456, -10.686], [-4.756, 6.408, -8.159], [-3.161, 9.206, -8.169], [-4.77, 8.277, -7.527], [3.169, 3.684, -8.137], [-0.021, 3.684, -8.013], [-3.186, 3.68, -8.024], [-0.025, 5.537, -7.448], [-1.586, 8.273, -7.523], [-3.204, 11.034, -7.489], [-6.385, 9.202, -7.821], [-1.602, 2.726, -7.419], [1.6, 2.758, -7.44], [-3.16, 5.547, -7.481], [-1.583, 6.44, -8.198], [-4.761, 8.263, -5.502], [-3.174, 5.534, -5.514], [-1.586, 8.274, -5.542], [-1.6, 2.756, -5.48], [-0.014, 5.54, -5.493], [-0.019, -0.016, -5.487], [1.594, 2.775, -5.46], [-6.375, 9.192, -4.906], [-4.784, 6.435, -4.895], [-3.181, 9.194, -4.895], [-3.192, 3.689, -4.88], [-1.599, 6.455, -4.872], [3.192, 3.674, -4.867], [-0.002, 3.688, -4.875], [-6.377, 9.204, -2.917], [-4.783, 6.443, -2.917], [-3.188, 9.204, -2.917], [-3.188, 3.682, -2.917], [-1.594, 6.443, -2.917], [3.188, 3.682, -2.917], [0.0, 3.682, -2.917], [-4.783, 8.284, -2.277], [-3.188, 5.522, -2.277], [-1.594, 8.284, -2.277], [-1.594, 2.761, -2.277], [0.0, 5.522, -2.277], [0.0, 0.0, -2.277], [1.594, 2.761, -2.277], [-4.783, 8.284, -0.32], [-3.188, 5.522, -0.32], [-1.594, 8.284, -0.32], [-1.594, 2.761, -0.32], [0.0, 5.522, -0.32], [0.0, 0.0, -0.32], [1.594, 2.761, -0.32], [-6.377, 9.204, 0.32], [-4.783, 6.443, 0.32], [-3.188, 9.204, 0.32], [-3.188, 3.682, 0.32], [-1.594, 6.443, 0.32], [3.188, 3.682, 0.32], [0.0, 3.682, 0.32], [-6.377, 9.204, 2.277], [-4.783, 6.443, 2.277], [-3.188, 9.204, 2.277], [-3.188, 3.682, 2.277], [-1.594, 6.443, 2.277], [3.188, 3.682, 2.277], [0.0, 3.682, 2.277], [-4.783, 8.284, 2.917], [-3.188, 5.522, 2.917], [-1.594, 8.284, 2.917], [-1.594, 2.761, 2.917], [0.0, 5.522, 2.917], [0.0, 0.0, 2.917], [1.594, 2.761, 2.917], [-4.78, 8.288, 4.871], [-3.185, 5.53, 4.855], [-1.59, 8.29, 4.866], [-1.597, 2.76, 4.861], [-0.005, 5.53, 4.859], [0.0, -0.0, 4.863], [1.598, 2.759, 4.859], [-6.381, 9.203, 5.513], [-4.772, 6.44, 5.522], [-3.181, 9.204, 5.521], [-3.194, 3.692, 5.504], [-1.599, 6.448, 5.525], [3.187, 3.682, 5.511], [0.0, 3.686, 5.492], [-3.194, 3.711, 7.433], [0.007, 3.681, 7.42], [-1.6, 6.456, 7.465], [-4.754, 6.44, 7.463], [3.179, 3.665, 7.454], [1.57, 0.918, 7.458], [-3.177, 9.212, 7.467], [-1.609, 2.778, 8.044], [-4.786, 8.283, 8.072], [0.001, 5.53, 8.081], [1.575, 2.761, 8.099], [-1.564, 8.292, 8.127], [-3.206, 11.039, 8.127], [-3.164, 5.52, 8.183], [-1.618, 2.807, 9.943], [0.007, 5.472, 9.984], [-4.816, 8.31, 9.987], [-1.482, 8.346, 10.06], [1.558, 2.761, 10.054], [4.724, 2.737, 10.096], [-3.102, 5.486, 10.15], [3.138, 3.74, 10.649], [-6.406, 9.188, 10.658], [-3.178, 9.139, 10.685], [-0.05, 3.678, 10.683], [-4.661, 6.501, 10.797], [-3.229, 3.622, 10.862], [-1.54, 6.503, 10.876], [-3.179, 7.724, 12.268], [-0.011, 6.611, 12.452], [-1.964, 1.879, 12.515], [1.436, 0.837, 12.72], [0.298, 3.441, 12.918], [-5.559, 6.451, 13.12], [-4.12, 10.393, 13.288], [1.278, 5.691, 14.844], [-1.536, 7.018, 14.813], [-0.342, 1.6, 15.052], [-1.139, 4.29, 14.925], [-3.959, 5.79, 15.086], [-4.99, 8.437, 15.222], [2.077, 2.928, 15.07], [-2.503, 9.689, 15.147], [-3.356, 7.814, 17.415], [-5.637, 6.316, 17.395], [-0.29, 6.333, 17.26], [-2.803, 5.072, 17.564], [-6.662, 9.134, 17.309], [-4.341, 10.639, 17.348], [-1.956, 2.34, 17.308], [0.494, 3.57, 17.274], [-4.228, 5.722, 19.758], [-1.724, 7.108, 19.645], [-1.017, 4.362, 19.63], [1.357, 5.752, 19.795], [-2.579, 9.893, 19.514], [-5.0, 8.5, 19.578], [2.063, 2.999, 19.596], [-0.346, 1.595, 19.584]]}, "structure_relaxed_in_r2scan": {"lattice_angstrom": [[4.783, 2.761, 0.0], [-7.971, 8.284, 0.0], [-0.525, -2.015, 37.311]], "species": ["Pt", "Pt", "Pt", "Sc", "Pt", "Sc", "Sc", "Sc", "Ga", "Ga", "Pt", "Pt", "Pt", "Pt", "Sc", "Sc", "N", "Ga", "N", "Ga", "Ga", "Ga", "Sc", "Sc", "N", "N", "N", "N", "N", "Ga", "Ga", "Ga", "N", "Ga", "Ga", "Ga", "N", "N", "N", "Ga", "N", "N", "N", "Ga", "Ga", "Ga", "Ga", "Ga", "Ga", "Ga", "Ga", "N", "N", "N", "N", "N", "N", "N", "Ga", "Ga", "Ga", "Ga", "Ga", "Ga", "Ga", "N", "N", "N", "N", "N", "N", "N", "Ga", "Ga", "Ga", "Ga", "Ga", "Ga", "Ga", "N", "N", "N", "N", "N", "N", "N", "Ga", "Ga", "Ga", "Ga", "Ga", "Ga", "Ga", "N", "N", "N", "N", "N", "N", "N", "Ga", "Ga", "Ga", "Ga", "Ga", "Ga", "Ga", "N", "N", "N", "N", "N", "N", "N", "Ga", "Ga", "Ga", "Ga", "Ga", "Ga", "Ga", "N", "N", "N", "N", "N", "N", "N", "Ga", "Ga", "Ga", "Ga", "Ga", "Ga", "Ga", "N", "N", "N", "N", "N", "N", "N", "Sc", "Sc", "Sc", "Sc", "Pt", "Pt", "Pt", "Pt", "Pt", "Pt", "Sc", "Sc", "Pt", "Sc", "Sc", "Sc", "Pt", "Sc", "Pt", "Sc", "Pt", "Sc", "Pt", "Sc", "Pt", "Sc", "Pt", "Sc", "Pt", "Sc", "Pt"], "cartesian_positions_angstrom": [[0.969, 5.657, -15.462], [-0.316, 1.521, -15.615], [-1.956, 7.205, -15.445], [1.917, 3.085, -15.445], [-5.425, 8.708, -15.446], [-2.817, 9.882, -15.46], [-1.298, 4.252, -15.295], [-4.269, 5.668, -14.999], [-1.644, 2.097, -13.502], [-3.816, 8.106, -13.515], [-4.307, 10.636, -13.198], [-6.065, 6.613, -13.186], [0.743, 3.969, -12.977], [-3.114, 4.163, -13.063], [1.175, 1.123, -13.118], [-1.362, 6.349, -12.909], [1.474, 0.964, -10.252], [-3.207, 5.385, -10.819], [-1.555, 6.452, -10.325], [4.62, 2.704, -10.784], [-1.543, 8.397, -10.799], [1.529, 2.889, -10.736], [-1.556, 2.801, -10.784], [-4.741, 8.26, -10.844], [-4.7, 6.367, -10.048], [-3.112, 9.22, -10.025], [3.137, 3.642, -9.98], [0.006, 3.738, -9.884], [-3.179, 3.675, -9.905], [0.167, 5.464, -10.746], [-4.756, 6.425, -8.121], [-3.172, 9.21, -8.104], [-4.804, 8.292, -7.521], [3.171, 3.674, -8.065], [-0.005, 3.69, -7.997], [-3.182, 3.68, -8.018], [-0.024, 5.549, -7.43], [-1.579, 8.265, -7.498], [-3.179, 11.048, -7.468], [-6.41, 9.218, -8.19], [-1.597, 2.744, -7.393], [1.591, 2.733, -7.433], [-3.15, 5.55, -7.467], [-1.575, 6.444, -8.202], [-4.793, 8.287, -5.543], [-3.175, 5.54, -5.513], [-1.589, 8.276, -5.532], [-1.596, 2.754, -5.469], [-0.013, 5.537, -5.489], [0.009, -0.002, -5.516], [1.597, 2.744, -5.493], [-6.375, 9.193, -4.862], [-4.784, 6.446, -4.886], [-3.189, 9.195, -4.89], [-3.192, 3.695, -4.863], [-1.597, 6.454, -4.854], [3.192, 3.668, -4.86], [0.006, 3.687, -4.861], [-6.377, 9.204, -2.917], [-4.783, 6.443, -2.917], [-3.188, 9.204, -2.917], [-3.188, 3.682, -2.917], [-1.594, 6.443, -2.917], [3.188, 3.682, -2.917], [0.0, 3.682, -2.917], [-4.783, 8.284, -2.277], [-3.188, 5.522, -2.277], [-1.594, 8.284, -2.277], [-1.594, 2.761, -2.277], [0.0, 5.522, -2.277], [0.0, 0.0, -2.277], [1.594, 2.761, -2.277], [-4.783, 8.284, -0.32], [-3.188, 5.522, -0.32], [-1.594, 8.284, -0.32], [-1.594, 2.761, -0.32], [0.0, 5.522, -0.32], [0.0, 0.0, -0.32], [1.594, 2.761, -0.32], [-6.377, 9.204, 0.32], [-4.783, 6.443, 0.32], [-3.188, 9.204, 0.32], [-3.188, 3.682, 0.32], [-1.594, 6.443, 0.32], [3.188, 3.682, 0.32], [0.0, 3.682, 0.32], [-6.377, 9.204, 2.277], [-4.783, 6.443, 2.277], [-3.188, 9.204, 2.277], [-3.188, 3.682, 2.277], [-1.594, 6.443, 2.277], [3.188, 3.682, 2.277], [0.0, 3.682, 2.277], [-4.783, 8.284, 2.917], [-3.188, 5.522, 2.917], [-1.594, 8.284, 2.917], [-1.594, 2.761, 2.917], [0.0, 5.522, 2.917], [0.0, 0.0, 2.917], [1.594, 2.761, 2.917], [-4.782, 8.283, 4.877], [-3.187, 5.527, 4.861], [-1.592, 8.286, 4.872], [-1.598, 2.758, 4.867], [-0.006, 5.526, 4.865], [-0.002, -0.003, 4.868], [1.596, 2.757, 4.866], [-6.382, 9.201, 5.507], [-4.775, 6.437, 5.517], [-3.183, 9.202, 5.516], [-3.194, 3.689, 5.499], [-1.599, 6.445, 5.518], [3.187, 3.68, 5.507], [-0.001, 3.684, 5.491], [-3.195, 3.706, 7.439], [0.004, 3.678, 7.431], [-1.601, 6.452, 7.471], [-4.758, 6.433, 7.471], [3.18, 3.665, 7.463], [1.569, 0.913, 7.462], [-3.179, 9.208, 7.475], [-1.61, 2.776, 8.042], [-4.789, 8.279, 8.058], [0.0, 5.528, 8.074], [1.578, 2.756, 8.083], [-1.57, 8.287, 8.118], [-3.206, 11.036, 8.123], [-3.165, 5.516, 8.167], [-1.622, 2.807, 9.959], [0.004, 5.471, 9.993], [-4.814, 8.294, 9.987], [-1.501, 8.336, 10.073], [1.557, 2.758, 10.055], [4.719, 2.731, 10.114], [-3.117, 5.491, 10.161], [3.129, 3.742, 10.638], [-6.402, 9.184, 10.647], [-3.193, 9.131, 10.675], [-0.045, 3.674, 10.663], [-4.681, 6.494, 10.764], [-3.239, 3.624, 10.842], [-1.537, 6.493, 10.849], [-3.225, 7.741, 12.328], [-0.027, 6.631, 12.461], [-1.978, 1.864, 12.528], [1.424, 0.86, 12.705], [0.267, 3.406, 12.88], [-5.609, 6.447, 13.123], [-4.083, 10.392, 13.23], [1.296, 5.684, 14.89], [-1.6, 7.016, 14.864], [-0.364, 1.591, 15.069], [-1.122, 4.307, 14.906], [-4.008, 5.743, 15.066], [-4.925, 8.437, 15.17], [2.068, 2.903, 15.05], [-2.489, 9.758, 15.149], [-3.317, 7.789, 17.376], [-5.622, 6.325, 17.368], [-0.254, 6.341, 17.28], [-2.732, 5.042, 17.479], [-6.609, 9.153, 17.301], [-4.29, 10.64, 17.325], [-1.93, 2.326, 17.294], [0.508, 3.598, 17.306], [-4.195, 5.707, 19.718], [-1.722, 7.118, 19.623], [-1.027, 4.368, 19.671], [1.353, 5.737, 19.776], [-2.546, 9.897, 19.511], [-4.959, 8.533, 19.552], [2.123, 3.035, 19.593], [-0.252, 1.6, 19.564]]}}], "notes_on_the_results": {"notes": ["in its cell the two crystals have mixed, so the interface isn't abrupt: the barrier there is that of the mixed layer found, and not of the contact's own crystal and face, and the interface energy includes the heat of that reaction, as far as this thin cell and short search let it go", "the search could add or remove atoms at the chemical potentials given, as if from a reservoir, and the interface energy includes what that gained; had the two crystals been their only source, with pure elements left over, the same cells would give 0.86 J/m², or less if those elements reacted in turn"]}, "run_times": ["structure search with the learned potential PET-MAD, 2 runs (172 to 173 atoms): 569 to 616 s each on 16 vCPUs (AMD EPYC, Intel Xeon).", "r²SCAN relaxation in our DFT code (173 atoms): 954 s on 16 vCPUs (AMD EPYC).", "r²SCAN single point in our DFT code (173 atoms): 755 s on 16 vCPUs (AMD EPYC)."]}